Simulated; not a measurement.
{"formula": "AmTi2O6", "space_group": "C2/m", "property": "magnetic ground state among collinear orders", "method": {"name": "r²SCAN", "program": "dft", "known_error": "On compounds of Ce, Yb and the actinides in our tests, it told rightly whether a magnet has a net moment or is an antiferromagnet in 29 of 41, and gave moments to 30 of 43 that have no magnetic order."}, "notes": ["The moments are spins alone, and a site's is that within a sphere whose radius is about 0.4 of its atom's shortest bond.", "A label such as O1 counts that element's sites, in the structure's order.", "The values with spin–orbit coupling rest on a further run, with no atom moved and the spins started along c. All the others leave it out.", "Nearly all the compounds of Am from which the hull is built are copies of like elements' compounds, so a missing competing phase is likelier than usual.", "A partly filled 5f shell has several states in r²SCAN, and a calculation can end in one that is up to 0.1 eV per atom above the lowest, with another gap and another ranking of the magnetic orders. In our tests against measurement, r²SCAN bound trivalent americium too weakly, by about 0.8 eV for each Am atom, and tetravalent by 0.4. So it can make americium divalent where it really isn't.", "The moments on americium are the spins alone, without the orbital moment, which opposes the spin and is usually as large or larger. The real moments on americium, and their order, may be quite different, or they may vanish.", "r²SCAN puts the filled 5f levels of americium too high and the empty ones too low, so the real gap may be much wider than r²SCAN's, as it was by 1.5 to 2 eV in our tests of three dioxides."], "caution": "Some of these results are doubtful; see the notes after them.", "values": {"magnetic_order": "antiferromagnetic", "kind_of_order_is_decided_in_this_method": true, "net_moment_μB_per_formula_unit": 0.0, "site_moments_μB": {"Am": [4.61, -4.61], "O1": [0.04, -0.04]}, "with_spin_orbit": {"sizes_of_spin_moments_μB": {"Am": 4.41}}, "without_it_on_the_same_k_points": {"sizes_of_spin_moments_μB": {"Am": 4.61}}, "list_of_orders": [{"order": "the ground state's order (spins opposed in all of the Am–Am pairs at 3.77 Å, half at 5.25 Å, half at 6.47 Å and all at 6.79 Å)", "energy_meV_per_magnetic_atom": -8.9}, {"order": "spins opposed in all of the Am–Am pairs at 3.77 Å, half at 5.25 Å, half at 6.47 Å and none at 6.79 Å", "energy_meV_per_magnetic_atom": -5.6}, {"order": "spins opposed in none of the Am–Am pairs at 3.77 Å, none at 5.25 Å, all at 6.47 Å and all at 6.79 Å", "energy_meV_per_magnetic_atom": -2.6}, {"order": "spins opposed in half of the Am–Am pairs at 3.77 Å, 3/4 at 5.25 Å, 3/4 at 6.47 Å and none at 6.79 Å", "energy_meV_per_magnetic_atom": -1.8}, {"order": "parallel spins", "energy_meV_per_magnetic_atom": 0}]}, "structure": {"cell": {"a": 9.801, "b": 3.774, "c": 6.794, "beta": 118.65}, "sites": [["Am", "2a", 0, 0, 0], ["Ti", "4i", 0.18, 0, 0.615], ["O", "4i", 0.0229, 0, 0.6948], ["O", "4i", 0.2794, 0, 0.4028], ["O", "4i", 0.3504, 0, 0.8999]], "relaxed_in": "r²SCAN", "starting_structure": "a guess, made by putting other elements into another crystal's structure, with its cell estimated from like compounds, by learned potentials and a fit to DFT's volumes"}, "ground_state": {"method": "r²SCAN", "program": "dft", "energy_above_hull_meV_per_atom": 1}, "notes_on_the_results": {"notes": ["By their coarse meshes of k-points, the list's energies can be several meV off.", "Spins are opposed in all of the Am–Am pairs at 3.77 Å and in half at 5.25 Å. The spins form alternating (1 1 −1) layers, 3.3 Å apart.", "This is the lowest state found from seven collinear starts. The list's distances and energies, per Am, are from rougher runs with fewer k-points, on the structure relaxed from parallel spins. With the full k-points, and relaxed only where that promised a gain, this state lies 8.9 meV per Am below parallel spins. Relaxing this order promised next to no gain, so its structure is the one to which the parallel start relaxed. The list leaves out further states, from −1.8 up."]}}